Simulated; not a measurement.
{"subject": "Segregation of S in place of Al to the coincidence interface of RuAl(110) with Si-terminated 3C-SiC(111)", "series": ["Guests in place of Al at the coincidence interface of RuAl(110) with Si-terminated 3C-SiC(111), in which the guest changes", "S in place of Al at the interfaces of RuAl (CsCl type), in which the other material or the faces that meet changes"], "method": "Plane-wave PAW r²SCAN, at a cutoff of 450 eV, with no spin–orbit coupling, zero-point energy or entropy. The periodic cell has 316 sites and one guest for every 1.64 nm² of the interface, 12.3 Å from its images. Its size is fixed, and its second interface, whose atoms are held, is 12.6 Å away across the RuAl. The learned potential PET-MAD proposed forms at the interface from 101 starts. r²SCAN relaxed 8 of those forms, mostly the likeliest to be lowest. The perfect crystal, in a cell of 128 sites, was searched likewise. Throughout, the perfect crystal included, the guest replaces one Al atom. It may prefer another sort of site, which isn't compared here. A guest beside a vacancy wasn't tried, and a large one may lie lower there. Nor was it tried on the sites of the SiC or inside that, where it may lie lower. Relaxations ran to 0.015 eV/Å, looser than the program's default, on 3 k-points with a Gaussian smearing of 0.25 eV. Each energy is a single point on 15 k-points, at a smearing of 0.15 eV, with a search for lower electronic states, extrapolated to no smearing. In those the program solves a few k-points and interpolates to the rest, which isn't its default, and the search's trials take a coarser mesh. The other cells' meshes are about as dense. The other methods are such single points on r²SCAN's lowest structures, scaled to their own volume of RuAl: PBEsol (390 eV, lengths × 0.9975) and RPBE (390 eV, lengths × 1.0131). Neighbours are an element's atoms up to 1.25 times as far as its nearest. A segregation energy is a form's energy less that of the guest's lowest form in the perfect crystal, so a negative one means that the interface binds it. Whether the guest would dissolve or precipitate isn't tested.", "known_errors": "In our tests on 6 cases at interfaces, twice the area moved the lowest segregation energy by 0.04 eV on average (8% of the mean size, and at most 0.11 eV), and the change in the work of separation by 0.07 eV on average (8% of the mean size, and at most 0.18 eV). Harder searches on other potentials found a form over 0.05 eV lower, in the bulk or at the interface, in none of 20 random cases, and on the faces in 4 of 20. None of those tests had a compound wire or SiO2. ", "lab_check": "Too few measurements could be compared to pass or fail our segregation energies at interfaces. Against the only one, a loosely measured enthalpy at Al's interface with Al₂O₃, r²SCAN bound the guest too weakly, by 57% of the measured size.", "clean_interface": {"method": "r²SCAN", "surface_cells_of_wire_and_partner": [13, 20], "angle_between_their_shortest_lattice_vectors_deg": 16.1, "wire_strain_percent": 0, "partner_principal_strains_percent": [0.8, -1.3], "wire_thickness_A": 12.6, "partner_thickness_A": 10.4, "wire_atoms_in_a_full_layer": 26, "wire_atoms_added_at_the_interface": 0, "wires_outer_layers": [{"atoms": 26, "spacing_from_the_partners_first_layer_A": 2.27}], "pairs_across_the_interface": {"Al-C": {"shortest_A": 3.01}, "Al-Si": {"shortest_A": 2.57, "within_2.78_A": {"pairs_per_nm2": 5.5, "mean_A": 2.66}}, "Ru-C": {"shortest_A": 2.39, "within_2.66_A": {"pairs_per_nm2": 2.4, "mean_A": 2.45}}, "Ru-Si": {"shortest_A": 2.36, "within_3.08_A": {"pairs_per_nm2": 14.7, "mean_A": 2.55}}}, "work_of_separation_J_m2": 3.78, "work_of_parting_one_layer_within_the_wire_J_m2": 4.19, "found_by": "learned potentials' searches over translations and the number of the wire's formula units, with the lowest forms relaxed in r²SCAN. The orientation and termination were chosen, and the interface was kept sharp."}, "doubts": ["Some of these results are doubtful; see the notes after them."], "in_the_perfect_crystal": [{"form": "in place of Al", "r²SCAN": {"site_without_the_guest": {"neighbours": "8 Ru at a mean 2.58 Å and 6 Al at a mean 2.98 Å", "Voronoi_volume_A3": 13.3}, "guest_to_neighbours_A": {"Ru": [2.46, 2.46, 2.46, 2.46, 2.47, 2.47, 2.47, 2.47], "Al": [3.1, 3.1, 3.1, 3.1, 3.1, 3.1]}, "guest_Voronoi_volume_A3": 12.2, "largest_move_of_the_host_A": 0.12, "guest_Bader_charge_e": -0.59, "guest_Hirshfeld_moment_muB": 0.0}, "PBEsol": {"guest_Hirshfeld_moment_muB": 0.0}, "RPBE": {"guest_Hirshfeld_moment_muB": 0.0}}], "at_the_interface": [{"form": "in place of Al, 1.4 Å from the plane", "such_places_per_nm2": 0.61, "r²SCAN": {"site_without_the_guest": {"neighbours": "6 Ru at a mean 2.52 Å, 1 Si at a mean 2.57 Å and 4 Al at a mean 2.92 Å", "Voronoi_volume_A3": 13.6}, "guest_off_that_site_A": 0.39, "guest_to_neighbours_A": {"Si": [2.29], "Ru": [2.41, 2.45, 2.53, 2.54, 2.56, 2.66], "Al": [2.93, 3.2, 3.24, 3.25]}, "guest_Voronoi_volume_A3": 13.7, "largest_move_of_the_host_A": 0.17, "guest_Bader_charge_e": -0.96, "guest_Hirshfeld_moment_muB": 0.0, "segregation_energy_eV": -1.07}, "PBEsol": {"guest_Hirshfeld_moment_muB": 0.0}, "RPBE": {"guest_Hirshfeld_moment_muB": 0.0}}, {"form": "in place of Al, 1.3 Å from the plane", "such_places_per_nm2": 0.61, "r²SCAN": {"site_without_the_guest": {"neighbours": "6 Ru at a mean 2.55 Å, 3 Si at a mean 3.08 Å, 4 Al at a mean 2.94 Å and 3 C at a mean 3.65 Å", "Voronoi_volume_A3": 14.1}, "guest_to_neighbours_A": {"Ru": [2.29, 2.33, 2.35, 2.38, 2.43, 2.68], "Al": [2.82, 2.95, 3.05, 3.26], "Si": [2.88, 3.36, 3.41]}, "guest_Voronoi_volume_A3": 13.2, "largest_move_of_the_host_A": 0.21, "guest_Bader_charge_e": -0.63, "guest_Hirshfeld_moment_muB": 0.0, "segregation_energy_eV": -0.76}}, {"form": "in place of Al, 1.3 Å from the plane", "such_places_per_nm2": 0.61, "r²SCAN": {"site_without_the_guest": {"neighbours": "6 Ru at a mean 2.55 Å, 4 Al at a mean 2.94 Å, 3 Si at a mean 3.06 Å and 3 C at a mean 3.56 Å", "Voronoi_volume_A3": 14.1}, "guest_to_neighbours_A": {"Ru": [2.27, 2.32, 2.35, 2.36, 2.37], "Al": [2.71, 2.96, 3.08, 3.26], "Si": [3.01, 3.16, 3.49]}, "guest_Voronoi_volume_A3": 13.3, "largest_move_of_the_host_A": 0.44, "guest_Bader_charge_e": -0.65, "guest_Hirshfeld_moment_muB": 0.0, "segregation_energy_eV": -0.73}}, {"form": "in place of Al, 1.3 Å from the plane", "such_places_per_nm2": 0.61, "r²SCAN": {"site_without_the_guest": {"neighbours": "6 Ru at a mean 2.56 Å, 4 Al at a mean 2.89 Å, 3 Si at a mean 3.01 Å and 3 C at a mean 3.57 Å", "Voronoi_volume_A3": 14.1}, "guest_to_neighbours_A": {"Ru": [2.27, 2.29, 2.32, 2.33, 2.4], "Al": [2.75, 2.85, 3.1, 3.15], "Si": [3.08, 3.24, 3.24]}, "guest_Voronoi_volume_A3": 13.1, "largest_move_of_the_host_A": 0.32, "guest_Bader_charge_e": -0.6, "guest_Hirshfeld_moment_muB": 0.0, "segregation_energy_eV": -0.64}}, {"form": "in place of Al, 1.2 Å from the plane", "such_places_per_nm2": 0.61, "r²SCAN": {"site_without_the_guest": {"neighbours": "6 Ru at a mean 2.59 Å, 3 Si at a mean 2.98 Å, 4 Al at a mean 2.95 Å and 1 C at a mean 3.05 Å", "Voronoi_volume_A3": 14.4}, "guest_off_that_site_A": 0.39, "guest_to_neighbours_A": {"Ru": [2.28, 2.29, 2.3, 2.37, 2.46], "Al": [2.85, 2.89, 3.03, 3.14], "Si": [3.01, 3.16, 3.5]}, "guest_Voronoi_volume_A3": 13.6, "largest_move_of_the_host_A": 0.35, "guest_Bader_charge_e": -0.6, "guest_Hirshfeld_moment_muB": 0.0, "segregation_energy_eV": -0.59}}, {"form": "in place of Al, 1.3 Å from the plane", "such_places_per_nm2": 0.61, "r²SCAN": {"site_without_the_guest": {"neighbours": "6 Ru at a mean 2.56 Å, 1 Si at a mean 2.63 Å, 4 Al at a mean 2.90 Å and 3 C at a mean 3.65 Å", "Voronoi_volume_A3": 14.1}, "guest_to_neighbours_A": {"Ru": [2.3, 2.33, 2.33, 2.4, 2.5, 2.81], "Si": [2.77, 3.36], "Al": [2.85, 2.93, 2.98, 3.14]}, "guest_Voronoi_volume_A3": 13.3, "largest_move_of_the_host_A": 0.27, "guest_Bader_charge_e": -0.65, "guest_Hirshfeld_moment_muB": 0.0, "segregation_energy_eV": -0.54}}, {"form": "in place of Al, 1.3 Å from the plane (the roomiest site)", "such_places_per_nm2": 0.61, "r²SCAN": {"site_without_the_guest": {"neighbours": "6 Ru at a mean 2.61 Å, 2 Si at a mean 2.88 Å, 4 Al at a mean 2.89 Å and 3 C at a mean 3.65 Å", "Voronoi_volume_A3": 14.5}, "guest_off_that_site_A": 0.38, "guest_to_neighbours_A": {"Ru": [2.28, 2.3, 2.36, 2.39, 2.45], "Si": [2.74], "Al": [2.75, 2.82, 3.11, 3.18]}, "guest_Voronoi_volume_A3": 13.5, "largest_move_of_the_host_A": 0.4, "guest_Bader_charge_e": -0.69, "guest_Hirshfeld_moment_muB": 0.0, "segregation_energy_eV": -0.23}}, {"form": "in place of Al, 3.4 Å from the plane (the tightest site)", "such_places_per_nm2": 0.61, "r²SCAN": {"site_without_the_guest": {"neighbours": "8 Ru at a mean 2.57 Å and 6 Al at a mean 2.97 Å", "Voronoi_volume_A3": 13.1}, "guest_to_neighbours_A": {"Ru": [2.4, 2.4, 2.45, 2.46, 2.48, 2.48, 2.51, 2.57], "Al": [3.04, 3.06, 3.08, 3.08, 3.08, 3.15]}, "guest_Voronoi_volume_A3": 12.2, "largest_move_of_the_host_A": 0.15, "guest_Bader_charge_e": -0.6, "guest_Hirshfeld_moment_muB": 0.0, "segregation_energy_eV": -0.02}}], "lowest_form": {"segregation_energy_eV": {"r²SCAN": -1.07, "PBEsol": -0.89, "RPBE": -0.98}, "agreement": "The methods agree on the sign. In r²SCAN, PBEsol and RPBE the interface binds the guest. They span 0.18 eV, or 17% of the largest."}, "cohesion": {"method": "The cell is parted between its two materials by 13 Å of vacuum, with a dipole correction, and relaxed. The change in the work of separation is the guest's energy on the faces less that in its lowest form at the interface (Rice and Wang's measure), so a positive one strengthens it and a negative one embrittles it. This is ideal brittle parting, with no plasticity, and it matters only as far as the guest gathers there. r²SCAN relaxed 2 of the potential's forms on the faces. The two materials stay joined at the cell's second interface.", "lab_check": "This sort missed its lab check, of the sign of a guest's effect on adhesion. With the guest in the lowest form that counted on either face, r²SCAN (in some cases r²SCAN+rVV10) had the right sign in 12 of 13 cases where it lowers a measured adhesion, and in 6 of 11 where it raises one (3 of 11 before we found values on oxides' faces unsound, and stopped counting them). With the guest kept on the wire's face those were 9 of 13 and 9 of 11. Most of the measurements are loose, and a bare face can be far more reactive than a real one.", "doubts": ["Some of these results are doubtful; see the notes after them."], "with_the_guest_on_the_face_of_the_wire": {"form": "in place of Al, in the outermost plane of the face of RuAl", "r²SCAN": {"site_without_the_guest": {"neighbours": "6 Ru at a mean 2.58 Å and 4 Al at a mean 2.97 Å"}, "guest_to_neighbours_A": {"Ru": [2.38, 2.39, 2.44, 2.45, 2.45, 2.45], "Al": [2.97, 2.97, 3.14, 3.15]}, "largest_move_of_the_host_A": 0.16, "guest_Bader_charge_e": -0.63, "guest_Hirshfeld_moment_muB": 0.0, "change_in_work_function_eV": -0.06, "segregation_energy_eV": -1.44}, "PBEsol": {"guest_Hirshfeld_moment_muB": 0.0}, "RPBE": {"guest_Hirshfeld_moment_muB": 0.0}, "change_in_work_of_separation_eV_per_guest": {"r²SCAN": -0.37, "PBEsol": -0.41, "RPBE": -0.46}, "at_this_coverage": {"r²SCAN": {"J_m2": -0.04, "percent_of_the_clean_work": -1.0}}, "agreement": "The methods agree on the sign. In r²SCAN, PBEsol and RPBE it lowers the work of separation of the interface. They span 0.09 eV, or 20% of the largest."}, "with_the_guest_on_the_face_of_the_other_material": {"form": "1.8 Å beyond the outermost plane of the face of SiC, with one Al site left empty on the other face", "r²SCAN": {"site_without_the_guest": {"neighbours": "6 Ru at a mean 2.58 Å and 4 Al at a mean 2.97 Å"}, "guest_to_neighbours_A": {"Si": [2.25, 2.26], "C": [2.83, 3.24, 3.26]}, "largest_move_of_the_host_A": 0.22, "guest_Bader_charge_e": -1.26, "guest_Hirshfeld_moment_muB": 0.12, "change_in_work_function_eV": 0.03, "segregation_energy_eV": -0.72}, "PBEsol": {"guest_Hirshfeld_moment_muB": 0.11}, "RPBE": {"guest_Hirshfeld_moment_muB": 0.11}, "change_in_work_of_separation_eV_per_guest": {"r²SCAN": 0.35, "PBEsol": 0.65, "RPBE": 0.08}, "at_this_coverage": {"r²SCAN": {"J_m2": 0.03, "percent_of_the_clean_work": 0.9}}, "agreement": "The methods agree on the sign. In r²SCAN, PBEsol and RPBE it raises the work of this parting, which isn't the easiest. They span 0.57 eV, or 88% of the largest."}, "notes_on_the_results": {"doubts": ["In r²SCAN, PBEsol and RPBE, on the faces, the cell without the guest is magnetic, and the guest can change its moments."]}}, "structure": {"about": "The lowest form at the interface, relaxed in r²SCAN, in Å, from the guest outwards. The interface is normal to z.", "cell": [[-8.948, 8.436, 0.0], [-5.965, -12.655, 0.0], [-0.541, -0.177, 22.971]], "atoms": "S 0.00 0.00 0.00; Si -0.05 -0.01 2.29; Ru -1.19 -2.09 -0.19; Ru -1.29 2.08 -0.17; Ru 1.41 2.10 -0.15; Ru -1.32 0.04 -2.17; Ru 1.54 -2.03 -0.17; Ru 1.56 0.01 -2.15; Al -2.92 0.09 -0.24; Al 3.19 -0.05 -0.24; Al 0.10 -2.16 -2.41; Al 0.15 2.20 -2.39; C 1.19 1.26 2.83; C -1.81 0.39 2.76; C 0.47 -1.68 2.85; Si -0.83 -2.86 2.13; Si -2.22 2.09 2.05; Si 2.20 -2.07 2.10; Si 0.75 2.95 2.09; Si 2.91 0.89 2.18; Si -3.08 -0.95 2.14; Al -2.83 -2.06 -2.24; Al -2.85 2.17 -2.21; Al 0.08 -4.31 -0.20; Al 3.07 2.12 -2.20; Al 0.14 0.03 -4.35; Al 0.18 4.34 -0.28; Al 3.12 -2.09 -2.23; C -1.01 3.40 2.72; C 3.43 -0.81 2.81; C -2.53 -2.54 2.90; Ru -4.24 -2.12 0.05; Ru -4.32 0.06 -2.24; Ru -4.28 2.34 0.29; Ru 4.43 2.17 0.34; Ru -1.34 -4.22 -2.31; Al -2.76 -4.16 -0.28; Si -1.78 0.40 4.68; Ru -1.34 4.26 -2.30; Si 1.21 1.26 4.72; Si 0.47 -1.69 4.73; Ru 1.61 -4.24 -2.22; Ru -1.38 -2.07 -4.39; Ru -1.39 2.14 -4.37; Ru 1.64 -2.09 -4.36; Ru 4.64 -2.12 -0.10; Al -2.71 4.31 -0.28; Ru 4.61 0.08 -2.22; Ru 1.61 4.26 -2.34; Ru 1.64 2.14 -4.38; Al 3.04 -4.14 -0.21; Al 2.97 4.22 -0.29; Al -2.83 0.03 -4.35; Al 3.08 0.03 -4.30; C -0.31 -4.57 2.80; C 2.71 -3.76 2.80; C -3.98 2.53 2.68; C 1.98 4.22 2.80; C 4.22 2.12 2.73; C -4.78 -0.43 2.82; C -0.54 1.68 5.30; Si 1.41 -4.97 2.22; C -1.27 -1.27 5.34; C 1.72 -0.43 5.35; Si 5.14 -1.31 2.11; Al -5.74 0.01 -0.25; Si -3.81 -3.72 2.18; Si 3.72 3.84 2.20; Si -1.50 5.17 2.15; Si -1.02 3.37 4.65; Si -5.27 1.25 2.18; Si 3.44 -0.84 4.70; Si -2.52 -2.54 4.74; Al 0.14 -4.20 -4.40; Al 6.09 0.01 -0.19; Al 0.13 4.26 -4.42; C 2.48 2.51 5.31; C 0.98 -3.38 5.34; Si -1.54 -5.85 2.10; C -3.51 0.83 5.29; Ru -4.34 -4.15 -2.28; Si 4.45 -4.15 2.14; Ru -4.35 4.22 -2.22; Si 1.46 5.92 2.15; Si -5.87 -1.79 2.05; Ru -4.35 -2.05 -4.33; Ru -4.35 2.13 -4.33; Ru -1.45 -6.33 -0.21; Ru -1.30 6.40 -0.02; Al -5.82 -2.05 -2.16; Si 6.00 1.64 2.13; Si -0.29 -4.61 4.69; Ru -1.34 0.04 -6.46; Si 1.97 4.21 4.69; Si 2.71 -3.78 4.69; Ru 1.67 6.40 -0.18; Ru 4.57 4.21 -2.28; Si -4.00 2.52 4.65; Ru 4.61 -2.07 -4.30; Si 4.22 2.09 4.68; Ru 4.59 2.14 -4.32; Ru 1.64 0.03 -6.47; Si -4.77 -0.44 4.69; Ru 1.65 -6.49 0.37; Al -2.85 -4.18 -4.40; Al 0.14 -6.34 -2.23; Al -2.87 4.26 -4.36; Al 0.12 6.41 -2.24; Al 0.14 -2.08 -6.47; Al 3.12 -4.19 -4.35; Al 0.13 2.15 -6.47; Al 6.09 2.16 -2.18; Al 3.11 4.26 -4.42; C -3.26 -5.44 2.80; C -0.23 6.29 2.93; C -3.25 5.48 2.84; C 0.24 4.60 5.34; C -2.76 3.77 5.29; C 3.95 -2.53 5.32; C 4.70 0.41 5.32; C -2.01 -4.23 5.35; C -5.55 -3.45 2.83; C -4.27 -2.13 5.32; Al -5.85 0.04 -4.36; Al -2.87 -6.29 -2.35; Al -2.82 6.38 -2.19; Al 3.12 -6.29 -2.14; Al -2.87 -2.06 -6.50; Al -2.87 2.14 -6.48; Si -0.53 1.67 7.20; Si -1.26 -1.27 7.22; Si 1.72 -0.43 7.24; Al 3.13 -2.09 -6.44; Al 3.11 2.16 -6.46; Al 6.09 0.05 -4.36; C 1.95 -6.71 2.74; Ru -4.35 0.04 -6.46; Ru -1.35 -6.30 -4.38; Ru 1.64 -6.30 -4.32; C -0.01 -0.01 7.83; Ru -1.36 6.38 -4.33; Ru -1.36 -4.18 -6.51; Ru -1.38 4.26 -6.47; Ru 1.63 -4.18 -6.48; Ru 4.57 0.03 -6.43; Si -0.26 6.31 4.76; Ru 1.61 6.38 -4.39; Si -3.26 -5.47 4.69; Si -3.26 5.48 4.71; Ru 1.63 4.27 -6.50; Si -5.51 -3.42 4.70; Si 2.48 2.51 7.21; Si 0.98 -3.39 7.23; Si -3.51 0.81 7.20; C -1.02 -7.56 2.82; Si -0.82 7.88 2.16; C 0.22 -6.32 5.31; C 3.21 -5.50 5.28; C 3.22 5.48 5.32; Si 0.68 -7.97 2.17; C 5.47 3.36 5.26; C -6.51 -0.01 5.27; C 0.73 2.91 7.85; C -2.27 2.08 7.82; Al 0.03 -8.41 -0.32; C -0.75 -2.96 7.85; C 2.23 -2.13 7.85; Si 1.94 -6.74 4.68; C -3.00 -0.88 7.84; C 2.99 0.83 7.87; Al 0.12 8.53 -0.24; Al 0.18 0.05 -8.56; Si -2.76 3.77 7.19; Si 0.23 4.61 7.23; Si 3.96 -2.54 7.21; Si -2.01 -4.23 7.23; Si 4.71 0.40 7.22; Si -4.25 -2.13 7.21; Ru -7.32 -2.05 -4.32; C -2.01 6.73 5.34; Ru 1.64 -8.39 -2.20; Ru -4.34 -4.16 -6.50; Al -2.81 0.05 -8.48; Ru -1.38 8.54 -2.23; Al -5.83 -2.06 -6.46; Ru -1.36 2.15 -8.58; Ru -1.34 -2.07 -8.62; Ru 1.64 -2.10 -8.57; Si -1.02 -7.58 4.69; Ru 4.61 -4.19 -6.47; Ru 1.60 2.19 -8.58; Al 0.14 -6.28 -6.47; Ru 4.62 4.27 -6.51; Al 0.12 6.38 -6.48; Al 6.09 2.14 -6.43; Al 3.09 0.05 -8.60; C -2.54 8.39 2.80; C 0.98 7.57 5.36; C -1.51 5.02 7.84; C 3.73 3.77 7.81; Al 0.13 -8.40 -4.36; C 1.47 -5.09 7.86; C -5.24 1.23 7.81; C -3.74 -3.82 7.85; Al -2.86 6.37 -6.44; C 5.22 -1.31 7.85; Al 3.11 -6.29 -6.47; Al 0.13 8.49 -4.37; Al 0.10 4.29 -8.56; Al 0.12 -4.18 -8.62; Si 0.23 -6.34 7.21; Si 3.22 5.47 7.21; Si 3.21 -5.51 7.20; Si 5.46 3.35 7.18; Al 3.12 6.38 -6.49; Si -6.50 -0.02 7.18; Si -0.03 0.00 9.72; Ru -4.36 -2.01 -8.65; Ru -4.35 2.12 -8.64; C 1.50 5.88 7.84; Ru 4.59 2.16 -8.54; Ru 4.60 -2.09 -8.56; C -1.50 -5.92 7.84; Si -2.52 8.40 4.69; C -4.50 4.20 7.82; C 5.95 1.66 7.83; Al -2.84 -4.17 -8.61; C -5.99 -1.72 7.80; Al -2.86 4.26 -8.57; Al 3.14 -4.20 -8.58; Si -2.00 6.72 7.22; C 1.26 -9.70 2.66; Al 3.13 4.27 -8.64; Si -2.28 2.08 9.71; Si -0.74 -2.94 9.74; Si 2.21 -2.12 9.73; Si 0.73 2.89 9.76; Si -3.00 -0.87 9.76; Si 2.99 0.80 9.78; Al -5.91 0.06 -8.51; Al 6.02 0.04 -8.48; C -1.76 0.41 10.30; Si 0.98 7.58 7.22; C 1.26 1.20 10.37; C 0.50 -1.66 10.38; Ru 1.52 -10.43 0.17; Ru -1.36 0.12 -10.63; Ru 1.59 -8.40 -6.47; Ru -1.36 8.49 -6.46; Ru -1.34 -6.28 -8.64; Ru 1.61 -6.26 -8.61; Al 0.23 -2.00 -10.59; Ru -1.37 6.40 -8.58; Ru 1.63 6.37 -8.61; Si 1.24 -9.73 4.63; Ru 1.56 0.08 -10.75; Al 0.11 2.20 -10.64; C -1.01 3.29 10.36; C 3.50 -0.91 10.33; C -2.47 -2.61 10.37; Si -1.48 5.00 9.75; Si 3.72 3.79 9.71; C -1.28 9.68 5.29; Si -5.24 1.19 9.73; Si -3.76 -3.81 9.74; Si 1.49 -5.15 9.78; Si 5.24 -1.30 9.76; Al -2.77 -2.07 -10.66; C -0.75 7.99 7.82; Al 3.16 -2.06 -10.55; C 0.72 -8.04 7.80; Al 3.07 2.13 -10.59; Al -2.87 2.14 -10.65; C 1.99 4.18 10.30; C -4.72 -0.48 10.32; C -0.27 -4.65 10.38; C -4.04 2.50 10.35; Ru -4.30 -0.06 -10.56; C 2.69 -3.82 10.42; Si 1.48 5.88 9.73; Si -4.49 4.18 9.70; C 4.27 2.10 10.46; Si -5.97 -1.70 9.68; Si -1.51 -5.94 9.73; Si 5.99 1.64 9.73; Ru -1.31 4.28 -10.68; Ru 4.57 0.02 -10.70; Ru 7.58 2.13 -8.57; Ru 1.59 -4.17 -10.83; Ru 1.67 4.30 -10.77; Ru -1.29 -4.12 -10.95; Al 0.15 -8.40 -8.64; Al 0.17 8.48 -8.57; C -0.24 6.29 10.28; Si -1.27 9.67 7.19; C -3.23 5.39 10.41; C -5.47 -3.39 10.33; C -3.23 -5.51 10.41; Ru -4.36 -4.09 -10.70; Al 6.05 2.16 -10.55; Al 0.11 -6.38 -10.65; Al 0.13 6.42 -10.64; Al -5.93 -2.17 -10.71; Ru 4.66 4.16 -10.81; Ru 4.62 -4.23 -10.84; C 1.98 -6.87 10.34; Si -0.75 7.99 9.73; Si 0.72 -8.08 9.70; Al -2.88 6.33 -10.57; Al 3.05 -6.27 -10.63; Al 3.16 6.40 -10.61; C -0.99 -7.61 10.36; C -2.46 8.39 10.30; Ru -1.53 8.49 -10.57; Ru 1.75 -8.43 -10.75; C 1.26 -9.75 10.32"}, "notes_on_the_results": {"doubts": ["In r²SCAN, at the interface, the cell without the guest is magnetic, which may be an artefact."]}, "run_times": ["relaxations with the learned potential PET-MAD, which propose the guest's sites, 3 runs (128 to 316 atoms): 39 to 725 s each on 16 vCPUs (Intel Xeon).", "r²SCAN relaxation, 2 runs (128 atoms): 85 to 93 s each on 8 vCPUs (AMD EPYC).", "r²SCAN single point, with a search for lower electronic states, in the DFT code (128 atoms): 162 s on 16 vCPUs (AMD EPYC).", "r²SCAN single point, with a search for lower electronic states, in the DFT code, 16 runs (128 to 316 atoms): 35 to 324 s each on one H200.", "PBEsol stresses of the perfect crystal, for its lattice, in the DFT code (2 atoms): 5 s on 16 vCPUs (AMD EPYC).", "PBEsol single point, with a search for lower electronic states, in the DFT code (128 atoms): 76 s on 16 vCPUs (Intel Xeon).", "PBEsol single point, with a search for lower electronic states, in the DFT code (128 atoms): 22 s on one H100.", "RPBE stresses of the perfect crystal, for its lattice, in the DFT code (2 atoms): 5 s on 16 vCPUs (AMD EPYC).", "RPBE single point, with a search for lower electronic states, in the DFT code (128 atoms): 190 s on 16 vCPUs (AMD EPYC).", "RPBE single point, with a search for lower electronic states, in the DFT code (128 atoms): 21 s on one H100.", "r²SCAN relaxation, 9 runs (316 atoms): 14 to 76 s each on one H200.", "r²SCAN relaxation, 8 runs (316 atoms): 280 to 806 s each on 16 vCPUs (AMD EPYC, Intel Xeon).", "PBEsol single point, with a search for lower electronic states, in the DFT code, 5 runs (316 atoms): 28 to 44 s each on one H200.", "RPBE single point, with a search for lower electronic states, in the DFT code, 5 runs (316 atoms): 33 to 44 s each on one H200."]}